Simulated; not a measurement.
{"material": "amorphous Si₉₂Zr₈ oxynitride with 84% N", "family": "silicate glasses and oxynitrides", "design": {"base": "Si", "second": "Zr", "second_percent": 8, "third": null, "third_percent": 0, "fourth": null, "fourth_percent": 0, "nitrogen": 84}, "nominal_atomic_percent": {"N": 49.12, "O": 9.36, "Si": 38.2, "Zr": 3.32}, "method": "One cell of this glass, which learned potentials quenched from the melt and DFT then relaxed. One cell's values scatter about the glass's. Springs kept the hot anions from pairing. So fast a quench leaves more disorder than a real glass has, and the composition may really crystallise or unmix. VASP then calculated the cells in r²SCAN+rVV10 at one k-point, without spin. A cell counts as relaxed if no force is over 0.15 eV/Å. A learned potential proposes how the ions follow a strain or a field, and directions in which it slides are pinned. That can leave one cell's modulus a fifth too high. The moduli are Voigt's averages, an upper bound. Neighbours are counted within 1.32 times the cation's usual distance to its three nearest anions, and their means are over the cations. The mean bond length averages each kind of bond's median. The formation energy is from the elements' crystals and molecules, whose runs had their own cutoff and k-meshes, with no correction. The electrons' responses are plain r²SCAN's. The spectrum is of independent electrons on a finer mesh, with the empty bands raised by HSE06's shift. Tauc's line is fitted where α is 30,000 to 200,000 per cm, and no gap is given where it ends well below the cells' lowest transitions. The index is at 633 nm, from ε∞ in a finite field, with that spectrum's dispersion.", "check_against_measurements": {"summary": "Against measurements on dense films and bulk glasses of oxides and oxynitrides, this method's mean error, and its root-mean-square error in a change, were: density 1% low and 5% (45 cases); Young's modulus 18% low and 21% (29 cases); index 1% high and 3% (34 cases); dielectric constant κ 3% low and 37% (76 cases); Tauc gap 13% low and 23% (31 cases, and 1 with no value). Over amorphous materials of all sorts, they were 1% high and 2% for 50 bond lengths, and 1% high and 13% for 53 coordination numbers. No formation energy or thermal conductivity was compared.", "properties": {"density": {"bar": "met", "least_change_taken_as_resolved": "12%"}, "Young's modulus": {"bar": "missed, with an error in a change of 21% (23% among films), against a bar of 11% and 64% for predicting no change", "least_change_taken_as_resolved": "26%"}, "refractive index": {"bar": "missed, with an error in a change of 4.1% among films, against a bar of 3.5% and 19% for predicting no change", "least_change_taken_as_resolved": "7%"}, "dielectric constant κ": {"bar": "missed, with an error in a change of 37% (45% among films), against a bar of 15% and 90% for predicting no change", "least_change_taken_as_resolved": "45%"}, "Tauc gap": {"bar": "missed, with an error in a change of 23%, against a bar of 9% and 39% for predicting no change", "least_change_taken_as_resolved": "26%"}, "mean bond length": {"bar": "missed, with an error in a change of 2.7% among films, against a bar of 2% and 22% for predicting no change", "least_change_taken_as_resolved": "4%"}, "mean coordination number": {"bar": "missed, with an error in a change of 13% (15% among films), against a bar of 10% and 69% for predicting no change", "least_change_taken_as_resolved": "17%"}}}, "atoms_in_the_cell": {"N": 48, "O": 10, "Si": 38, "Zr": 3}, "density_g_per_cm3": 3.074, "youngs_modulus_gpa": 186.578, "mean_coordination": 4.073, "mean_bond_length_angstrom": 1.768, "formation_energy_ev_per_atom": -1.372, "static_dielectric_constant": 8.446, "refractive_index": 2.002, "tauc_gap_ev": 3.268, "bulk_modulus_gpa": 135.074, "shear_modulus_gpa": 73.468, "electronic_dielectric_constant": 3.873, "hse06_gap_between_levels_at_gamma_ev": 2.814, "failures": [], "structure_from_the_learned_potential": {"cubic_cell_side_angstrom": 10.563, "positions_angstrom": {"N": [[2.548, 8.216, 1.348], [8.03, 7.7, 9.958], [0.353, 10.205, 2.094], [10.213, 7.585, 8.405], [0.682, 10.172, 5.188], [3.96, 5.854, 0.293], [8.761, 10.549, 7.334], [1.662, 9.517, 7.75], [7.9, 4.978, 3.249], [2.744, 9.838, 3.527], [1.951, 10.484, 10.479], [5.64, 10.359, 3.76], [7.032, 2.325, 3.367], [3.559, 0.237, 5.894], [6.571, 6.456, 1.378], [0.134, 8.148, 0.357], [5.839, 3.748, 1.245], [9.933, 6.833, 2.74], [2.195, 1.738, 8.901], [8.391, 3.197, 1.05], [3.84, 5.511, 5.582], [1.438, 6.838, 6.704], [2.671, 6.844, 3.855], [9.568, 1.679, 3.147], [8.65, 3.191, 5.587], [7.574, 6.303, 6.302], [8.951, 8.452, 5.635], [5.703, 2.485, 9.486], [3.282, 2.399, 0.961], [9.29, 4.785, 7.391], [0.426, 2.369, 0.779], [6.213, 3.961, 6.907], [10.106, 5.403, 0.112], [10.324, 5.167, 4.994], [1.68, 1.79, 3.337], [8.268, 0.398, 4.984], [6.299, 9.243, 6.419], [5.143, 5.477, 3.075], [6.806, 7.673, 4.029], [4.198, 10.219, 8.461], [2.571, 7.242, 9.285], [6.019, 1.127, 6.927], [8.422, 1.738, 9.699], [10.545, 4.181, 2.494], [1.025, 3.136, 6.696], [5.162, 8.332, 10.397], [4.29, 1.805, 3.565], [3.908, 3.141, 7.269]], "O": [[4.437, 5.663, 8.145], [7.421, 4.502, 9.521], [2.914, 4.147, 3.145], [3.206, 8.404, 5.866], [6.867, 10.159, 9.301], [2.249, 4.386, 8.962], [4.7, 8.221, 2.634], [7.017, 9.087, 1.679], [5.698, 1.15, 1.284], [9.409, 10.062, 9.91]], "Si": [[1.181, 0.075, 3.523], [2.455, 0.027, 8.821], [1.254, 9.297, 0.961], [7.307, 0.144, 6.388], [9.689, 5.337, 3.454], [7.289, 3.649, 2.322], [3.672, 5.403, 3.865], [7.753, 4.565, 6.44], [5.785, 1.293, 2.941], [10.323, 6.742, 1.187], [2.239, 3.106, 7.809], [9.55, 10.026, 5.765], [4.973, 2.426, 0.476], [3.547, 7.552, 0.132], [6.713, 6.223, 3.127], [3.111, 8.232, 2.954], [5.48, 2.569, 7.715], [10.223, 3.865, 6.177], [5.226, 5.373, 1.326], [6.785, 7.879, 0.533], [2.72, 6.858, 5.613], [10.007, 3.907, 0.895], [1.378, 7.776, 8.127], [1.946, 1.71, 0.044], [2.173, 9.71, 6.091], [0.339, 2.583, 2.773], [8.348, 0.298, 8.904], [8.399, 1.979, 4.378], [4.61, 4.671, 6.85], [7.367, 3.001, 10.089], [3.247, 5.619, 9.244], [4.921, 10.336, 6.843], [5.398, 9.618, 9.408], [3.076, 2.59, 2.742], [7.306, 7.875, 5.678], [3.995, 0.244, 4.23], [9.54, 8.422, 9.718], [6.109, 8.892, 3.066]], "Zr": [[9.353, 0.999, 1.107], [8.765, 5.822, 9.078], [9.897, 6.72, 6.275]]}}, "structure_relaxed_by_dft": {"cubic_cell_side_angstrom": 10.549, "positions_angstrom": {"N": [[2.544, 8.207, 1.345], [8.02, 7.713, 9.945], [0.346, 10.198, 2.077], [10.203, 7.575, 8.38], [0.675, 10.161, 5.179], [3.964, 5.85, 0.284], [8.749, 10.53, 7.324], [1.656, 9.51, 7.733], [7.889, 4.966, 3.261], [2.734, 9.836, 3.526], [1.935, 10.474, 10.46], [5.627, 10.342, 3.77], [7.032, 2.309, 3.369], [3.544, 0.246, 5.894], [6.573, 6.452, 1.381], [0.139, 8.125, 0.343], [5.84, 3.733, 1.236], [9.909, 6.83, 2.722], [2.19, 1.743, 8.887], [8.374, 3.18, 1.05], [3.843, 5.507, 5.572], [1.446, 6.842, 6.689], [2.68, 6.848, 3.852], [9.581, 1.657, 3.172], [8.647, 3.18, 5.582], [7.566, 6.303, 6.371], [8.933, 8.429, 5.646], [5.687, 2.465, 9.47], [3.27, 2.393, 0.958], [9.293, 4.774, 7.374], [0.415, 2.359, 0.787], [6.209, 3.948, 6.89], [10.033, 5.391, 0.09], [10.327, 5.159, 4.978], [1.682, 1.796, 3.33], [8.243, 0.38, 4.973], [6.277, 9.222, 6.426], [5.139, 5.462, 3.064], [6.794, 7.654, 4.046], [4.186, 10.203, 8.463], [2.575, 7.24, 9.269], [5.999, 1.119, 6.913], [8.41, 1.731, 9.7], [10.522, 4.178, 2.478], [1.041, 3.125, 6.673], [5.167, 8.33, 10.398], [4.292, 1.81, 3.554], [3.905, 3.141, 7.256]], "O": [[4.446, 5.668, 8.128], [7.398, 4.481, 9.498], [2.903, 4.155, 3.127], [3.227, 8.4, 5.867], [6.866, 10.161, 9.273], [2.246, 4.393, 8.931], [4.699, 8.216, 2.626], [7.03, 9.078, 1.702], [5.696, 1.137, 1.282], [9.412, 10.056, 9.909]], "Si": [[1.164, 0.095, 3.515], [2.449, 0.032, 8.807], [1.247, 9.28, 0.952], [7.284, 0.135, 6.381], [9.675, 5.331, 3.442], [7.284, 3.633, 2.327], [3.67, 5.4, 3.853], [7.755, 4.545, 6.435], [5.784, 1.281, 2.942], [10.286, 6.725, 1.164], [2.244, 3.099, 7.793], [9.534, 10.005, 5.753], [4.959, 2.413, 0.473], [3.549, 7.555, 0.133], [6.71, 6.212, 3.131], [3.109, 8.239, 2.945], [5.47, 2.562, 7.696], [10.22, 3.854, 6.164], [5.233, 5.364, 1.316], [6.786, 7.882, 0.545], [2.729, 6.859, 5.603], [9.984, 3.897, 0.881], [1.383, 7.776, 8.113], [1.927, 1.709, 0.044], [2.167, 9.701, 6.078], [0.337, 2.583, 2.764], [8.351, 0.302, 8.893], [8.402, 1.96, 4.378], [4.613, 4.666, 6.839], [7.347, 2.986, 10.088], [3.249, 5.622, 9.226], [4.9, 10.314, 6.84], [5.395, 9.629, 9.421], [3.073, 2.593, 2.737], [7.282, 7.859, 5.702], [3.981, 0.257, 4.23], [9.537, 8.413, 9.693], [6.106, 8.878, 3.083]], "Zr": [[9.323, 0.963, 1.113], [8.691, 5.833, 9.031], [9.899, 6.71, 6.263]]}}, "run_times": ["melt and quench on the learned potential PET-MAD-S 1.6 (with VASP's single points, to correct its pressure), 6 runs (99 to 101 atoms): 9,169 to 11,267 s each on 4 vCPUs (AMD EPYC).", "r²SCAN+rVV10 relaxation in VASP, 6 runs (99 to 101 atoms): 222 to 567 s each on 16 vCPUs (AMD EPYC).", "r²SCAN response to a field in VASP, 4 runs (99 to 101 atoms): 725 to 1,241 s each on 16 vCPUs (AMD EPYC, Intel Xeon).", "r²SCAN+rVV10 force constants in VASP, 4 runs (99 to 101 atoms): 510 to 806 s each on 16 vCPUs (AMD EPYC).", "r²SCAN+rVV10 elastic constants in VASP, 6 runs (99 to 101 atoms): 475 to 3,313 s each on 16 vCPUs (AMD EPYC, Intel Xeon).", "HSE06 levels in VASP, 4 runs (99 to 101 atoms): 105 to 266 s each on 16 vCPUs (AMD EPYC).", "r²SCAN optical spectrum in VASP, 4 runs (99 to 101 atoms): 346 to 780 s each on 16 vCPUs (AMD EPYC, Intel Xeon)."]}